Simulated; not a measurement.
{"formula": "Sr2ZrSe4", "space_group": "Pbam", "property": "spin–orbit splittings at the band edges", "method": {"name": "r²SCAN with spin–orbit coupling", "program": "dft", "known_error": "In our tests on 11 semiconductors with no atom heavier than tellurium, r²SCAN's split-off energies were typically 5% under the measured ones (in Carrier and Wei, arXiv:cond-mat/0403409), while its gaps are usually too narrow, and its spin splittings have had only one test against measurement (Sakano et al., arXiv:1205.3005)."}, "notes": ["The bands, and so the gap, were made self-consistent with spin–orbit coupling, with no atom moved.", "The crystal has an inversion, which with time reversal keeps every level twofold, so no band's spins are split.", "The remaining notes are on the crystal's structure and ground state.", "The gap in r²SCAN+rVV10 is typically 20 to 30% too narrow, by our tests."], "caution": "Some of these results are doubtful; see the notes after them.", "values": {"r²SCAN_gap_without_the_coupling_eV": 1.2, "r²SCAN_gap_with_the_coupling_eV": 1.15, "valence_top_at": "Γ", "conduction_bottom_at": "Γ", "valence_spin_splitting_meV": 0, "valence_spin_splitting_coefficient_α_eV_Å": 0, "conduction_spin_splitting_meV": 0, "conduction_spin_splitting_coefficient_α_eV_Å": 0}, "structure": {"cell": {"a": 7.644, "b": 12.367, "c": 4.166}, "sites": [["Sr", "4g", 0.0935, 0.319, 0], ["Zr", "2b", 0, 0, 0.5], ["Se", "4g", 0.2254, 0.0508, 0], ["Se", "4h", 0.1215, 0.7995, 0.5]], "relaxed_in": "r²SCAN+rVV10", "starting_structure": "a calculated one from the Alexandria database"}, "ground_state": {"method": "r²SCAN+rVV10", "program": "dft", "energy_above_hull_meV_per_atom": 34, "magnetic_order": "none"}, "notes_on_the_results": {"notes": ["Without the coupling, the valence edge at Γ has three levels within 411 meV. With it, the second pair of levels there lies 323 meV lower than the first, and the third 623 meV lower. The closest fit to one threefold level has a split-off energy of 367 meV. That doesn't count as a value, since levels so far apart may be unrelated, and fit by chance.", "Without the coupling, the conduction edge isn't a threefold level that lies clear of the other bands, so it gets no split-off energy."]}, "run_times": {"this_property": ["r²SCAN single point, 2 runs (14 atoms): 15 s (30 k-points) and 29 s (135 k-points) on 4 vCPUs (AMD EPYC).", "r²SCAN single point with band energies (14 atoms, 30 k-points, bands at 66 k-points): 9 s on 16 vCPUs (AMD EPYC).", "r²SCAN single point with band energies (14 atoms, 30 k-points, bands at 20 k-points): 23 s on 4 vCPUs (AMD EPYC).", "r²SCAN+SOC single point with band energies (14 atoms, 30 k-points, with a search for the band edges over many further k-points): 40 s on 16 vCPUs (AMD EPYC).", "Together these used 18 vCPU-minutes."]}}